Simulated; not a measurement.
{"formula": "V4CoGaC2", "space_group": "P-6m2", "property": "magnetic ground state among collinear orders", "method": {"name": "r²SCAN", "program": "dft", "known_error": "On metals of V to Ni other than oxides and halides in our tests, it told rightly whether a magnet has a net moment or is an antiferromagnet in 82 of 96, made strong magnets' net moments 14% too large on average, and gave moments to 13 of 22 that have no magnetic order. Its competing phases and elements may have used any of our builds. Put on one zero, their energies agreed within 0.13 meV per atom in nine of ten, but about one magnetic run in fifty ended in another state."}, "notes": ["The moments are spins alone, and a site's is that within a sphere whose radius is about 0.4 of its atom's shortest bond.", "A label such as V1 counts that element's sites, in the structure's order.", "r²SCAN puts the magnetic metals Cr, Fe and Co too low in energy beside many of their compounds, so one that has been made can seem unstable, most of all where that element is among its competing phases.", "Plain r²SCAN's moments in the antiferromagnetic metals that we tested were about right where the measured ones are large, but 1 to 2 μB too high where those are about 2 μB or less. Plain r²SCAN also gives moments, small or large, to many metals that have no magnetic order."], "caution": "Some of these results are doubtful; see the notes after them.", "values": {"magnetic_order": "antiferromagnetic", "kind_of_order_is_decided_in_this_method": true, "net_moment_μB_per_formula_unit": 0.0, "site_moments_μB": {"V1": [0.04, -0.04], "V2": [0.09, -0.09, 0.06, -0.06], "Co": [1.58, -1.58, 1.53, -1.53]}, "list_of_orders": [{"order": "the ground state's order (spins opposed in 1/3 of the Co–Co pairs at 2.87 Å, 2/3 at 4.97 Å and none at 12.66 Å)", "energy_meV_per_magnetic_atom": -24}, {"order": "spins opposed in 2/3 of the Co–Co pairs at 2.87 Å, 1/3 at 4.97 Å and none at 12.66 Å", "energy_meV_per_magnetic_atom": -15.2}, {"order": "spins opposed in 2/3 of the Co–Co pairs at 2.87 Å, 2/3 at 4.97 Å and none at 12.66 Å", "energy_meV_per_magnetic_atom": -10.7}, {"order": "spins opposed in 2/3 of the Co–Co pairs at 2.87 Å, 2/3 at 4.97 Å and all at 12.66 Å", "energy_meV_per_magnetic_atom": -9.5}, {"order": "parallel spins", "energy_meV_per_magnetic_atom": 0}]}, "structure": {"cell": {"a": 2.875, "c": 12.616}, "sites": [["V", "2g", 0, 0, 0.3329], ["V", "2h", "1/3", "2/3", 0.1536], ["Co", "1a", 0, 0, 0], ["Ga", "1d", "1/3", "2/3", 0.5], ["C", "2i", "2/3", "1/3", 0.2436]], "relaxed_in": "r²SCAN", "starting_structure": "a calculated one from the Open Quantum Materials Database"}, "ground_state": {"method": "r²SCAN", "program": "dft", "energy_above_hull_meV_per_atom": 84}, "notes_on_the_results": {"notes": ["By their coarse meshes of k-points, the list's energies can be several meV off.", "Spins are opposed in 1/3 of the Co–Co pairs at 2.87 Å. The spins form (100) layers 2.5 Å apart, two up and two down.", "This is the lowest state found from 13 collinear starts. The list's distances and energies, per Co, are from rougher runs with fewer k-points, on the structure relaxed from parallel spins. With the two compared states relaxed and with the full k-points, this state lies 36 meV per Co below parallel spins. The list leaves out further states, from −0.6 up.", "By our own fit to the orders' energies, the couplings compete. So a non-collinear order, which this search leaves out, may be lower.", "In its magnetic order, a distortion shifts atoms by up to 0.06 Å, which is averaged out in the structure that is given."]}}